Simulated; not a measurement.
{"formula": "BaY2ZnO5", "space_group": "Pnma", "property": "Seebeck coefficient against doping and temperature", "of": {"carriers": "electrons"}, "method": {"name": "Boltzmann equation at a constant relaxation time, on HSE06's bands with spin–orbit coupling, as our own script fitted them to its levels and r²SCAN's", "program": "The DFT code and BoltzTraP2 26.3.1", "known_error": "In our only tests with gaps over 1 eV in r²SCAN, on three oxides and TiCoSb, whose gaps reach 2.2 eV, it fell short of all 14 measured coefficients, typically by a third. Our checks add no k-points between the lines that a note describes, so a value can occasionally be off by several times what they show, above all where many bands cross near an edge, as in a supercell."}, "notes": ["Each mass is that of one parabolic band with as many electrons and the same conductivity or Seebeck coefficient.", "While one sign of carrier conducts, the coefficient depends on how the relaxation time changes with energy, and not on its length. The second set of values has scattering in proportion to the density of states, which in doped crystals missed measurements by more, nearly always falling short, and sometimes had the wrong sign.", "The highest power factor is sought among the dopings of 10¹⁷ to 10²¹ per cm³ that give the coefficient the carriers' own sign, and leave the Fermi level within 0.5 eV of the gap.", "Doping only moves the Fermi level in the static crystal's bands, which is crude at 10²¹ per cm³. Phonon drag and polarons are left out, and whether the crystal can be so doped or so heated isn't calculated.", "The remaining notes are on the crystal's structure and ground state.", "The gap in r²SCAN is typically 20 to 30% too narrow, by our tests."], "caution": "Some of these results are doubtful; see the notes after them.", "values": {"net_doping_per_cm3": [1e+18, 1e+19, 1e+20, 1e+21], "seebeck_coefficient_microvolt_per_K": {"300 K": [-519, -325, -164, -39], "600 K": [-631, -434, -244, -75], "900 K": [-680, -482, -286, -102]}, "seebeck_coefficient_with_scattering_by_density_of_states_microvolt_per_K": {"300 K": [-429, -236, -87, -31], "600 K": [-556, -360, -183, -56], "900 K": [-624, -427, -238, -76]}, "seebeck_coefficient_by_axis_microvolt_per_K": {"a": {"300 K": [-448, -253, -84, -33], "600 K": [-549, -352, -168, -70], "900 K": [-618, -421, -232, -107]}, "b": {"300 K": [-520, -327, -162, -41], "600 K": [-631, -433, -243, -80], "900 K": [-683, -485, -290, -113]}, "c": {"300 K": [-540, -346, -180, -38], "600 K": [-644, -446, -253, -70], "900 K": [-683, -484, -287, -91]}}, "conductivity_over_relaxation_time_1e18_per_ohm_m_s": {"300 K": [0.027, 0.26, 2.4, 20], "600 K": [0.023, 0.23, 2.2, 19], "900 K": [0.021, 0.21, 2.1, 18]}, "conductivity_over_relaxation_time_by_axis_1e18_per_ohm_m_s": {"a": {"300 K": [0.011, 0.1, 0.59, 1.5], "600 K": [0.0049, 0.047, 0.38, 1.6], "900 K": [0.0032, 0.031, 0.28, 1.6]}, "b": {"300 K": [0.037, 0.37, 3.4, 28], "600 K": [0.032, 0.32, 3.1, 27], "900 K": [0.03, 0.3, 2.9, 26]}, "c": {"300 K": [0.032, 0.32, 3.2, 31], "600 K": [0.032, 0.32, 3.2, 29], "900 K": [0.03, 0.3, 3.0, 27]}}, "fermi_level_above_the_conduction_band_bottom_eV": {"300 K": [-0.08, -0.02, 0.05, 0.23], "600 K": [-0.24, -0.12, 0.01, 0.23], "900 K": [-0.42, -0.24, -0.05, 0.21]}, "conductivity_mass_in_electron_masses": {"300 K": [1.1, 1.1, 1.2, 1.4], "600 K": [1.2, 1.2, 1.3, 1.5], "900 K": [1.3, 1.3, 1.4, 1.6]}, "seebeck_mass_in_electron_masses": {"300 K": [1.2, 1.2, 1.5, 1.3], "600 K": [1.5, 1.5, 1.5, 1.3], "900 K": [1.4, 1.4, 1.4, 1.2]}, "highest_power_factor_over_relaxation_time_1e10_W_per_m_K2_s": {"300 K": 7.2, "600 K": 16, "900 K": 24}, "doping_at_that_power_factor_per_cm3": {"300 K": 2e+20, "600 K": 3e+20, "900 K": 4e+20}, "seebeck_coefficient_at_that_power_factor_microvolt_per_K": {"300 K": -119, "600 K": -156, "900 K": -170}, "gap_of_these_bands_eV": 4.71}, "structure": {"cell": {"a": 12.328, "b": 5.71, "c": 7.073}, "sites": [["Ba", "4c", 0.1004, 0.25, 0.0769], ["Y", "4c", 0.2079, 0.25, 0.6198], ["Y", "4c", 0.4255, 0.25, 0.8994], ["Zn", "4c", 0.3497, 0.25, 0.3087], ["O", "4c", 0.3993, 0.25, 0.5738], ["O", "8d", 0.0657, 0.5029, 0.6659], ["O", "8d", 0.2249, 0.4984, 0.358]], "relaxed_in": "r²SCAN", "starting_structure": "a measured one from the Crystallography Open Database"}, "ground_state": {"method": "r²SCAN", "program": "dft", "energy_above_hull_meV_per_atom": 1, "magnetic_order": "none"}, "notes_on_the_results": {"notes": ["The bands are r²SCAN's, corrected by a fit to HSE06's own levels at 35 k-points. Near the edges the fit misses a point that is left out of it by about 2 meV, on average.", "The bands have a gap of 4.71 eV, against a gap of 3.67 eV in r²SCAN with spin–orbit coupling.", "The sums count the calculated bands' states within 1.2 eV of the band edges, with BoltzTraP2's limit on the Fermi function's argument (fd._FD_XMAX) set to 60. For the second set, our script finds the mean squared velocity at each energy in bins of 0.005 meV, on up to eight randomly shifted k-meshes.", "BoltzTraP2 interpolated the bands from 522 k-points that symmetry leaves distinct, and misses further points near the edges by about 1 meV. The crystal's lattice planes lie up to 12.3 Å apart, so each k-point near a band edge was put on a line of 16 across the zone, at right angles to those planes. As a check, the sums were repeated with lines of half as many, and with a Fourier series that is smoother from one line to the next, each time with other random shifts. That changes the given tables of Seebeck coefficients and conductivities by 2% or less, with a coefficient's size taken as at least 86 μV/K and at most 500.", "The values without an axis are for grains of all orientations side by side. It can conduct under 5% as well along a as it does at best, so the coefficient there is of little use."]}, "run_times": {"this_property": ["r²SCAN+SOC single point with band energies, 6 runs (36 atoms, 24 k-points): from 34 s (bands at 5 k-points) to 93 s (bands at 45 k-points) on 16 vCPUs (AMD EPYC), summing to 6.7 min.", "Gaussian-process model of a hybrid's correction to the bands, 3 runs: 1 to 2 s each on 4 vCPUs (Intel Xeon), summing to 4 s.", "HSE06+SOC single point with band energies, 5 runs (36 atoms, 8 k-points, bands at 6 k-points, light settings): 1.9 to 2.3 min each on 32 vCPUs (AMD EPYC), summing to 11 min.", "r²SCAN+SOC single point with band energies, 8 runs (36 atoms, 24 k-points, bands at 49 k-points): 99 s to 16 min each on 16 vCPUs (Intel Xeon), summing to 36 min.", "BoltzTraP2, band interpolation and Boltzmann transport, 3 runs (36 atoms, 26 bands): from 36 s (276 irreducible k-points) to 48 s (522 irreducible k-points) on 4 vCPUs (AMD EPYC), summing to 2.0 min.", "Together these used 17 vCPU-hours."]}}